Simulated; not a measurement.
{"material": "amorphous Si₃₆C₂₆N₂₆H₁₂ at 2.905 g/cm³", "family": "covalent amorphous films", "design": {"base": "Si", "second": "C", "second_percent": 26, "third": "N", "third_percent": 26, "fourth": "H", "fourth_percent": 12, "packing": 105}, "nominal_atomic_percent": {"C": 26.0, "H": 12.0, "N": 26.0, "Si": 36.0}, "method": "One cell of this glass, which learned potentials quenched from the melt and DFT then relaxed. One cell's values scatter about the glass's. Springs hindered gas molecules from forming while it was hot, and where there is Si they also hinder any O from bonding to C or H. The density is an input. So fast a quench leaves far more dangling bonds than a real film has, and the composition may really crystallise or unmix. VASP then calculated the cells in r²SCAN+rVV10 at one k-point, without spin. A cell counts as relaxed if no force is over 0.15 eV/Å. A learned potential proposes how the ions follow a strain or a field, and directions in which it slides are pinned. That can leave one cell's modulus a fifth too high. The moduli are Voigt's averages, an upper bound. Neighbours are counted within 0.4 Å of the sum of their covalent radii but not across four-membered rings, and their means are over the atoms other than hydrogen. The mean bond length averages each kind of bond's median, and leaves out bonds to hydrogen. The formation energy is from the elements' crystals and molecules, whose runs had their own cutoff and k-meshes, with no correction. The electrons' responses are plain r²SCAN's. The spectrum is of independent electrons on a finer mesh, with the empty bands raised by HSE06's shift. The index is at 633 nm, from ε∞ in a finite field, with that spectrum's dispersion. A defect's absorption can pull a cell's index below √ε∞.", "check_against_measurements": {"summary": "Against measurements on deposited films, at their measured densities, this method's mean error, and its root-mean-square error in a change, were: Young's modulus 15% high and 31% (9 cases, and 4 with no value); index 31% high and 76% (10 cases, and 7 with no value); dielectric constant κ 4% low and 23% (13 cases, and 1 with no value). Over amorphous materials of all sorts, they were 1% high and 2% for 50 bond lengths, and 1% high and 13% for 53 coordination numbers. The index did no better than predicting no change. No formation energy or thermal conductivity was compared.", "properties": {"Young's modulus": {"bar": "missed, with an error in a change of 31%, against a bar of 22% and 143% for predicting no change", "least_change_taken_as_resolved": "37%"}, "dielectric constant κ": {"bar": "missed, with an error in a change of 23%, against a bar of 15% and 40% for predicting no change", "least_change_taken_as_resolved": "27%"}, "mean bond length": {"bar": "missed, with an error in a change of 2.7% among films, against a bar of 2% and 22% for predicting no change", "least_change_taken_as_resolved": "4%"}, "mean coordination number": {"bar": "missed, with an error in a change of 13% (15% among films), against a bar of 10% and 69% for predicting no change", "least_change_taken_as_resolved": "17%"}}, "failed": {"refractive index": "an error in a change of 76%, against a bar of 3.5% and 18% for predicting no change"}}, "atoms_in_the_cell": {"C": 29, "H": 13, "N": 29, "Si": 40}, "density_g_per_cm3": 2.905, "youngs_modulus_gpa": 266.761, "mean_coordination": 3.663, "mean_bond_length_angstrom": 1.784, "formation_energy_ev_per_atom": -0.339, "pressure_gpa": 4.173, "static_dielectric_constant": 9.865, "refractive_index": 2.513, "bulk_modulus_gpa": 177.781, "shear_modulus_gpa": 106.712, "electronic_dielectric_constant": 5.588, "hse06_gap_between_levels_at_gamma_ev": 1.532, "failures": [], "structure_from_the_learned_potential": {"cubic_cell_side_angstrom": 10.263, "positions_angstrom": {"C": [[6.056, 2.671, 5.102], [2.483, 7.957, 8.562], [8.889, 5.688, 9.481], [9.678, 2.854, 10.057], [1.834, 5.303, 9.181], [0.053, 0.882, 3.53], [10.053, 1.628, 9.556], [3.071, 9.792, 5.922], [6.784, 5.009, 7.494], [10.186, 1.302, 8.12], [1.187, 0.493, 8.089], [0.816, 7.129, 6.078], [3.425, 1.281, 3.711], [2.221, 6.782, 1.383], [6.248, 9.617, 1.768], [5.818, 9.384, 4.841], [10.249, 1.368, 2.229], [9.721, 6.078, 0.261], [5.051, 2.295, 7.346], [1.728, 2.292, 5.975], [1.624, 6.148, 6.907], [3.397, 2.745, 3.239], [5.183, 1.973, 5.932], [3.809, 1.824, 8.093], [1.634, 6.59, 8.384], [2.78, 0.229, 3.086], [7.569, 3.555, 7.643], [7.132, 8.082, 9.363], [9.6, 7.435, 0.882]], "H": [[5.183, 9.832, 1.881], [6.468, 9.54, 5.715], [5.718, 4.96, 7.705], [1.105, 4.619, 8.729], [2.504, 2.788, 5.39], [7.57, 0.768, 3.7], [1.141, 5.156, 6.899], [0.615, 6.874, 8.586], [5.05, 3.39, 7.394], [3.882, 4.747, 5.564], [5.655, 1.571, 2.682], [1.442, 3.064, 6.698], [0.074, 2.276, 7.651]], "N": [[2.993, 2.916, 8.576], [4.388, 7.173, 6.406], [6.182, 6.328, 4.528], [3.596, 10.183, 0.172], [9.785, 8.583, 8.456], [9.517, 9.513, 5.835], [8.554, 10.048, 0.403], [7.379, 0.422, 7.462], [0.388, 3.647, 4.117], [7.018, 6.737, 1.894], [1.533, 3.926, 1.603], [4.719, 7.718, 0.398], [3.664, 7.877, 3.881], [6.197, 0.872, 9.582], [1.093, 9.555, 0.716], [8.461, 8.711, 3.353], [7.044, 3.669, 0.002], [4.47, 2.516, 0.6], [8.202, 4.593, 5.061], [8.134, 7.092, 6.762], [0.939, 8.362, 3.514], [4.805, 9.23, 8.209], [8.829, 3.838, 2.277], [4.471, 5.053, 10.054], [8.958, 1.944, 5.674], [4.436, 5.81, 2.376], [6.13, 3.968, 2.343], [2.037, 5.639, 3.951], [9.581, 6.211, 3.452]], "Si": [[3.943, 6.306, 0.793], [7.149, 0.693, 0.868], [7.737, 3.146, 5.825], [7.303, 5.853, 5.839], [3.87, 8.716, 9.596], [9.253, 4.573, 3.753], [1.219, 5.421, 0.609], [1.129, 9.184, 8.739], [4.424, 1.224, 9.716], [7.013, 9.688, 3.446], [5.301, 2.794, 3.414], [0.953, 8.076, 1.602], [2.519, 9.114, 4.244], [6.048, 5.717, 2.896], [3.482, 5.681, 6.643], [6.689, 1.922, 8.139], [4.446, 0.497, 5.121], [3.09, 6.568, 3.029], [2.478, 0.984, 7.013], [0.233, 2.116, 4.885], [2.908, 2.626, 1.382], [10.063, 0.481, 0.697], [10.183, 3.045, 1.549], [7.532, 3.033, 1.544], [8.471, 3.947, 9.218], [7.64, 6.516, 8.378], [9.801, 9.486, 4.116], [0.713, 6.735, 4.373], [3.625, 8.521, 7.127], [8.596, 7.247, 2.458], [2.388, 0.404, 1.3], [5.067, 7.67, 4.899], [8.978, 0.605, 6.799], [8.801, 8.555, 9.864], [9.641, 8.007, 6.747], [1.923, 4.01, 3.454], [6.333, 7.984, 0.822], [6.446, 9.609, 8.496], [3.405, 4.517, 8.694], [5.459, 3.902, 0.529]]}}, "structure_relaxed_by_dft": {"cubic_cell_side_angstrom": 10.263, "positions_angstrom": {"C": [[6.057, 2.68, 5.124], [2.463, 7.978, 8.57], [8.896, 5.693, 9.47], [9.781, 2.861, 10.023], [1.827, 5.323, 9.187], [0.199, 0.807, 3.556], [10.057, 1.597, 9.511], [3.038, 9.827, 5.934], [6.774, 4.978, 7.497], [10.123, 1.267, 8.067], [1.182, 0.543, 8.19], [0.831, 7.162, 6.05], [3.455, 1.29, 3.688], [2.223, 6.773, 1.374], [6.217, 9.63, 1.789], [5.81, 9.394, 4.854], [0.336, 1.268, 2.131], [9.703, 6.063, 0.254], [5.033, 2.31, 7.361], [1.715, 2.297, 5.996], [1.62, 6.16, 6.888], [3.437, 2.786, 3.229], [5.197, 1.967, 5.944], [3.799, 1.834, 8.119], [1.623, 6.604, 8.374], [2.764, 0.273, 3.079], [7.573, 3.553, 7.649], [7.104, 8.085, 9.368], [9.58, 7.416, 0.88]], "H": [[5.148, 9.84, 1.912], [6.46, 9.55, 5.729], [5.699, 4.918, 7.677], [1.127, 4.604, 8.734], [2.515, 2.724, 5.382], [7.591, 0.762, 3.689], [1.11, 5.18, 6.897], [0.596, 6.869, 8.576], [5.008, 3.402, 7.369], [3.907, 4.767, 5.576], [5.685, 1.572, 2.681], [1.433, 3.11, 6.678], [0.024, 2.256, 7.619]], "N": [[3.002, 2.937, 8.648], [4.373, 7.195, 6.427], [6.163, 6.345, 4.544], [3.513, 10.22, 0.209], [9.792, 8.581, 8.465], [9.485, 9.498, 5.819], [8.526, 10.016, 0.433], [7.333, 0.406, 7.446], [0.423, 3.624, 4.128], [7.006, 6.755, 1.898], [1.582, 3.932, 1.615], [4.692, 7.751, 0.419], [3.637, 7.915, 3.885], [6.191, 0.866, 9.586], [1.044, 9.474, 0.529], [8.461, 8.691, 3.355], [7.113, 3.704, 0.029], [4.562, 2.535, 0.604], [8.206, 4.591, 5.041], [8.144, 7.08, 6.781], [0.924, 8.322, 3.434], [4.768, 9.259, 8.239], [8.892, 3.683, 2.303], [4.502, 5.085, 10.045], [8.947, 1.936, 5.656], [4.431, 5.821, 2.389], [6.163, 3.984, 2.363], [2.041, 5.645, 3.954], [9.589, 6.163, 3.402]], "Si": [[3.942, 6.323, 0.796], [7.126, 0.674, 0.864], [7.754, 3.141, 5.831], [7.304, 5.849, 5.833], [3.817, 8.749, 9.635], [9.283, 4.525, 3.742], [1.215, 5.394, 0.624], [1.117, 9.215, 8.868], [4.39, 1.222, 9.743], [7.014, 9.674, 3.459], [5.315, 2.788, 3.419], [0.949, 8.055, 1.552], [2.43, 9.153, 4.249], [6.041, 5.736, 2.907], [3.476, 5.695, 6.652], [6.669, 1.913, 8.125], [4.429, 0.49, 5.106], [3.079, 6.59, 3.034], [2.452, 1.009, 7.063], [0.248, 2.059, 4.86], [3.001, 2.672, 1.373], [10.035, 0.459, 0.668], [0.013, 2.946, 1.536], [7.541, 3.011, 1.563], [8.533, 3.925, 9.214], [7.605, 6.521, 8.383], [9.815, 9.513, 4.089], [0.707, 6.733, 4.342], [3.595, 8.548, 7.144], [8.601, 7.234, 2.457], [2.215, 0.55, 1.307], [5.032, 7.69, 4.911], [8.932, 0.584, 6.764], [8.791, 8.528, 9.858], [9.653, 8.027, 6.756], [1.949, 4.011, 3.481], [6.31, 8.008, 0.835], [6.413, 9.612, 8.504], [3.4, 4.539, 8.707], [5.506, 3.938, 0.508]]}}, "run_times": ["melt and quenches on learned NEPs in LAMMPS, and an anneal on PET-MAD-S 1.6, 6 runs (105 to 111 atoms): 3,077 to 5,247 s each on 4 vCPUs (AMD EPYC, Intel Xeon).", "r²SCAN+rVV10 relaxation in VASP, 6 runs (105 to 111 atoms): 258 to 2,140 s each on 16 vCPUs (AMD EPYC, Intel Xeon).", "r²SCAN response to a field in VASP, with no result, 2 runs: 71 to 163 s each on 16 vCPUs (AMD EPYC).", "r²SCAN+rVV10 elastic constants in VASP, 6 runs (105 to 111 atoms): 693 to 1,879 s each on 16 vCPUs (AMD EPYC).", "HSE06 levels in VASP, 4 runs (109 to 111 atoms): 90 to 592 s each on 16 vCPUs (AMD EPYC, Intel Xeon).", "r²SCAN optical spectrum in VASP, 4 runs (109 to 111 atoms): 359 to 468 s each on 16 vCPUs (AMD EPYC, Intel Xeon).", "r²SCAN response to a field in VASP, 2 runs (109 to 111 atoms): 831 to 1,245 s each on 16 vCPUs (AMD EPYC).", "r²SCAN+rVV10 force constants in VASP, 2 runs (109 to 111 atoms): 754 to 995 s each on 16 vCPUs (AMD EPYC)."]}